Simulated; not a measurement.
{"formula": "La3Ru4Ga4", "space_group": "I-43m", "property": "Bader charges", "method": {"name": "r²SCAN, with Bader's analysis of the density", "program": "our DFT code", "known_error": "In our tests on over 100 crystals, our DFT code's and VASP's mean charges of an element differed by 0.01 e in the median, and by about 0.3 e at most, in perchlorates, where our DFT code's match a calculation with all the electrons."}, "notes": ["A Bader charge is not an oxidation state: in a salt it's usually smaller, and in an alloy it also counts how the atoms share the space.", "Our own script averages the atoms' charges, and gives any maximum of the density on a bond between two like atoms of a non-metal or metalloid to those atoms.", "Electrons between the atoms, as in an electride, count as an atom's unless the density has a maximum there."], "structure": {"cell": {"a": 7.699}, "sites": [["La", "6b", 0, 0.5, 0.5], ["Ru", "8c", 0.1245, 0.1245, 0.1245], ["Ga", "8c", 0.3078, 0.3078, 0.3078]], "relaxed_in": "r²SCAN", "starting_structure": "a calculated one from the Alexandria database"}, "values": {"mean_charges_e": {"La": 1.4, "Ru": -0.8, "Ga": -0.25}, "mean_basin_volumes_Å3": {"La": 23.5, "Ru": 20.3, "Ga": 19.1}}, "ground_state": {"method": "r²SCAN", "program": "our DFT code", "energy_above_hull_meV_per_atom": 29, "magnetic_order": "none"}, "run_times": {"this_property": ["Our DFT code, r²SCAN single point with Bader charges (11 atoms, 8×8×8 k-mesh): 35 s on 4 vCPUs (AMD EPYC)."]}}